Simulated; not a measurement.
{"formula": "Sc3O3N", "space_group": "P2_1/m", "property": "elastic stiffness", "method": {"name": "r²SCAN, from the stresses under strains of about 1% with the atoms relaxed, at 0 K", "program": "dft", "known_error": "In our tests of r²SCAN on semiconductors and insulators without moments, the bulk modulus was typically 6% from the measured one (167 crystals), and the shear modulus 4%, mostly too high (57)."}, "notes": ["The constants are the independent ones, in Voigt's notation, with x along a and y in the plane of a and b.", "The first three moduli are a polycrystal's, as Hill's means of Reuss's and Voigt's bounds, and they give the sound speeds and the Debye temperature. The hydrostatic bulk modulus is a single crystal's, in the limit of zero pressure. The minimum conductivity is Cahill's estimate of what vibrations alone would carry in the same solid fully disordered, at high temperature, and isn't the crystal's.", "An elastically stable crystal can still have unstable vibrations.", "The remaining notes are on the crystal's structure and ground state.", "The gap in r²SCAN is typically 20 to 30% too narrow, by our tests."], "values": {"bulk_modulus_GPa": 188, "shear_modulus_GPa": 105, "young_modulus_GPa": 266, "poisson_ratio": 0.26, "elastically_stable": true, "elastic_constants_GPa": {"C11": 393, "C12": 82.2, "C13": 88.0, "C22": 400, "C23": 131, "C33": 304, "C44": 110, "C55": 62.7, "C66": 112, "C15": -6.4, "C25": -0.4, "C35": 0.6, "C46": 0.5}, "density_g_per_cm3": 4.07, "hydrostatic_bulk_modulus_GPa": 187, "bulk_modulus_bounds_GPa": [187, 189], "shear_modulus_bounds_GPa": [100, 110], "universal_anisotropy_index": 0.49, "bulk_over_shear_modulus": 1.78, "young_moduli_along_x_y_z_GPa": [362, 338, 252], "linear_compressibilities_along_x_y_z_per_TPa": [1.76, 1.43, 2.16], "longitudinal_sound_speed_km_per_s": 8.98, "transverse_sound_speed_km_per_s": 5.09, "mean_sound_speed_km_per_s": 5.66, "debye_temperature_K": 747, "minimum_lattice_thermal_conductivity_W_per_m_K": 2.1}, "structure": {"cell": {"a": 5.951, "b": 3.143, "c": 8.728, "beta": 100.1}, "sites": [["Sc", "2e", 0.0867, 0.25, 0.359], ["Sc", "2e", 0.233, 0.25, 0.9433], ["Sc", "2e", 0.5894, 0.25, 0.3512], ["O", "2e", 0.015, 0.25, 0.1216], ["O", "2e", 0.5485, 0.25, 0.1191], ["O", "2e", 0.6524, 0.25, 0.6152], ["N", "2e", 0.1589, 0.25, 0.6298]], "relaxed_in": "r²SCAN", "starting_structure": "a calculated one from the Alexandria database"}, "ground_state": {"method": "r²SCAN", "program": "dft", "energy_above_hull_meV_per_atom": 89, "magnetic_order": "none"}, "run_times": {"this_property": ["r²SCAN relaxation in a fixed cell for the elastic constants, 9 runs (14 atoms, 120 k-points): from 6 s (1 step) to 18 s (4 steps) on 16 vCPUs, summing to 1.9 min."]}}